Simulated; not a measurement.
{"formula": "BaGe3", "space_group": "I4/mmm", "property": "orbital make-up of the electronic states", "method": {"name": "r²SCAN, with Löwdin's projections of the states", "program": "our DFT code", "known_error": "In our tests on 61 crystals, our DFT code and VASP agreed within 0.05 eV on a centre and 1 point on a share nine times in ten, but another choice of orbitals often changes a share by 10 to 60% of itself, and typically moves a centre by 0.1 eV, or by 0.3 for an early metal's d and 0.7 for a metal's p."}, "notes": ["Our DFT code projects the states on free atoms' orbitals, made orthogonal by Löwdin's method, and our own script averages over energy, so counts and shares are approximate.", "A shell's centre is the mean energy of the middle 80% of its filled states, over all its element's atoms, and its marks are the means around their 10% and 90% points. Its count includes its share of the bonds, so a formally empty shell has one too.", "Energies are from the Fermi level, and states are counted down to −17 eV. A shell may have gaps between its marks, so its centre is a mean and needn't be a level. Weight in a distant band can pull a mark far out, and the centre too.", "Densities of states are of both spins, and are converged to about 5%, except beside narrow peaks and in dips. Those at the Fermi level are averaged over about 0.1 eV, so beside a steep edge they take in its tail.", "The rest of the states lies in shells that aren't named, such as most elements' outer s, or in no orbital, as between the atoms. Most metals' empty p shells aren't projected on, so their neighbours' counts and shares take in part of that weight.", "The empty d shell of Ba is projected on for the shares, and not for the counts.", "The d shell of Ba is wide enough to take in part of the neighbours' states, so its weight at the Fermi level can be too high.", "These states are calculated without spin–orbit coupling, which would split Ba 5p.", "The remaining notes are on the crystal's structure and ground state.", "A real form can lie above another if it is made at high pressure or temperature. DFT can also misrank two forms, as r²SCAN puts rutile above anatase, and hcp Co above bcc."], "caution": "The crystal's structure or ground state is in some doubt; see the notes after the results.", "values": {"filled_shells": {"Ba 5p": {"electrons_per_atom": 5.9, "centre_eV": -13.81, "lower_mark_eV": -14.2, "upper_mark_eV": -12.9}, "Ge 4s": {"electrons_per_atom": 1.6, "centre_eV": -7.9, "lower_mark_eV": -11.4, "upper_mark_eV": -3.4}, "Ge 4p": {"electrons_per_atom": 2.9, "centre_eV": -2.91, "lower_mark_eV": -9.0, "upper_mark_eV": -0.6}}, "states_at_the_fermi_level_per_eV_per_atom": 0.39, "mean_states_per_eV_per_atom_in_ranges_from_the_fermi_level": {"−1.5 to 0 eV": 0.51, "−0.3 to 0 eV": 0.38, "0 to 0.3 eV": 0.33, "0 to 1.5 eV": 0.31}, "shares_at_the_fermi_level_percent": {"Ge 4p": 67, "Ba 5d": 20, "Ge 4s": 9, "the rest": 4}, "states_at_the_fermi_level_per_eV_per_atom_of_its_element": {"Ba 5d": 0.32, "Ge 4s": 0.046, "Ge 4p": 0.35}}, "structure": {"cell": {"a": 7.819, "c": 12.891}, "sites": [["Ba", "4d", 0, 0.5, 0.25], ["Ba", "4e", 0, 0, 0.1751], ["Ge", "8i", 0.3416, 0, 0], ["Ge", "16m", 0.181, 0.181, 0.4025]], "relaxed_in": "r²SCAN", "starting_structure": "a calculated one from the Materials Project"}, "ground_state": {"method": "r²SCAN", "program": "our DFT code", "energy_above_hull_meV_per_atom": 142, "magnetic_order": "none"}, "notes_on_the_results": {"notes": ["Within 1.5 eV of the Fermi level the density of states, per eV and atom and averaged over about 0.1 eV, is highest (0.67) at −1.20 eV. Within 1.5 eV of the Fermi level it is lowest (0.25) at +0.60 eV.", "The remaining notes are on the crystal's structure and ground state.", "Another structure of this formula, one from the Materials Project in space group P6_3/mmc, lies 59 meV per atom below the crystal."]}, "run_times": {"this_property": ["Our DFT code, r²SCAN single point with density of states, 2 runs (16 atoms, 6×6×6 k-mesh, 10×10×10 k-mesh for the density of states): 36 to 49 s each on 16 vCPUs (AMD EPYC).", "Of these, the runs added for the analysis of the shells (methods run: r²SCAN) used 13 vCPU-minutes.", "Of these, the runs added for the analysis of the Fermi level (methods run: r²SCAN) used 9.6 vCPU-minutes.", "A calculation may also rest on runs that weren't added for it."]}}